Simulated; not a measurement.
{"formula": "La3Ir7Zn2", "space_group": "R-3m", "property": "Bader charges", "method": {"name": "r²SCAN, with Bader's analysis of the density", "program": "our DFT code", "known_error": "In our tests on over 100 crystals, our DFT code's and VASP's mean charges of an element differed by 0.01 e in the median, and by about 0.3 e at most, in perchlorates, where our DFT code's match a calculation with all the electrons."}, "notes": ["Sites are numbered by element in the order of the structure's list, and are given only where an element's atoms differ by 0.05 e or more.", "A Bader charge is not an oxidation state: in a salt it's usually smaller, and in an alloy it also counts how the atoms share the space.", "Our own script averages the atoms' charges, and gives any maximum of the density on a bond between two like atoms of a non-metal or metalloid to those atoms.", "Electrons between the atoms, as in an electride, count as an atom's unless the density has a maximum there.", "The values leave out spin–orbit coupling."], "values": {"mean_charges_e": {"La": 1.55, "Ir": -0.76, "Zn": 0.34}, "charges_of_unlike_sites_e": {"La1": 1.64, "La2": 1.51, "Ir1": -0.58, "Ir2": -0.79}, "mean_basin_volumes_Å3": {"La": 19.2, "Ir": 19.6, "Zn": 11.9}}, "structure": {"cell": {"a": 5.48, "c": 25.194}, "sites": [["La", "3a", 0, 0, 0], ["La", "6c", 0, 0, 0.1399], ["Ir", "3b", 0, 0, 0.5], ["Ir", "18h", 0.1643, 0.8357, 0.2517], ["Zn", "6c", 0, 0, 0.3349]], "relaxed_in": "r²SCAN", "starting_structure": "a calculated one from the Alexandria database"}, "ground_state": {"method": "r²SCAN", "program": "our DFT code", "energy_above_hull_meV_per_atom": 0, "magnetic_order": "none"}, "run_times": {"this_property": ["Our DFT code, r²SCAN single point with Bader charges (12 atoms, 500 k-points): 42 s on 4 vCPUs (AMD EPYC)."]}}